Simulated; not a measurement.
{"formula": "V12MnGe3", "space_group": "Pmmm", "property": "orbital make-up of the electronic states", "method": {"name": "r²SCAN, with Löwdin's projections of the states", "program": "our DFT code", "known_error": "In our tests on 61 crystals, our DFT code and VASP agreed within 0.05 eV on a centre and 1 point on a share nine times in ten, but another choice of orbitals often changes a share by 10 to 60% of itself, and typically moves a centre by 0.1 eV, or by 0.3 for an early metal's d and 0.7 for a metal's p."}, "notes": ["Our DFT code projects the states on free atoms' orbitals, made orthogonal by Löwdin's method, and our own script averages over energy, so counts and shares are approximate.", "A shell's centre is the mean energy of the middle 80% of its filled states, over all its element's atoms, and its marks are the means around their 10% and 90% points. Its count includes its share of the bonds, so a formally empty shell has one too.", "Energies are from the Fermi level, and states are counted down to −12 eV, or −17 for V 3d, Ge 4s and Ge 4p. A shell may have gaps between its marks, so its centre is a mean and needn't be a level. Weight in a distant band can pull a mark far out, and the centre too.", "Densities of states are of both spins, and are converged to about 5%, except beside narrow peaks and in dips. Those at the Fermi level are averaged over about 0.1 eV, so beside a steep edge they take in its tail.", "The rest of the states lies in shells that aren't named, such as most elements' outer s, or in no orbital, as between the atoms. Most metals' empty p shells aren't projected on, so their neighbours' counts and shares take in part of that weight.", "The remaining notes are on the crystal's structure and ground state.", "r²SCAN can give a metal moments that are too large, or that the real one lacks, and can choose the wrong order."], "structure": {"cell": {"a": 4.724, "b": 4.716, "c": 9.444}, "sites": [["V", "2m", 0, 0.2552, 0], ["V", "2n", 0, 0.2483, 0.5], ["V", "2s", 0.5, 0, 0.1183], ["V", "2s", 0.5, 0, 0.3709], ["V", "4x", 0.2567, 0.5, 0.246], ["Mn", "1f", 0.5, 0.5, 0], ["Ge", "1h", 0.5, 0.5, 0.5], ["Ge", "2q", 0, 0, 0.2506]], "relaxed_in": "r²SCAN", "starting_structure": "a calculated one from the Alexandria database"}, "values": {"filled_shells": {"V 3d": {"electrons_per_atom": 4.0, "centre_eV": -1.63, "lower_mark_eV": -3.7, "upper_mark_eV": -0.3}, "Mn 3d": {"electrons_per_atom": 5.8, "centre_eV": -2.29, "lower_mark_eV": -3.4, "upper_mark_eV": -0.8}, "Ge 4s": {"electrons_per_atom": 1.3, "centre_eV": -9.74, "lower_mark_eV": -10.4, "upper_mark_eV": -6.9}, "Ge 4p": {"electrons_per_atom": 3.3, "centre_eV": -3.74, "lower_mark_eV": -5.4, "upper_mark_eV": -1.6}}, "states_at_the_fermi_level_per_eV_per_atom": 0.82, "mean_states_per_eV_per_atom_in_ranges_from_the_fermi_level": {"−1.5 to 0 eV": 1.17, "−0.3 to 0 eV": 1.01, "0 to 0.3 eV": 0.86, "0 to 1.5 eV": 0.78}, "shares_at_the_fermi_level_percent": {"V 3d": 85, "Mn 3d": 4, "Ge 4p": 2, "the rest": 8}, "states_at_the_fermi_level_per_eV_per_atom_of_its_element": {"V 3d": 0.94, "Mn 3d": 0.52, "Ge 4s": 0.014, "Ge 4p": 0.11}}, "ground_state": {"method": "r²SCAN", "program": "our DFT code", "energy_above_hull_meV_per_atom": 10, "magnetic_order": "ferrimagnetic"}, "notes_on_the_results": {"notes": ["Within 1.5 eV of the Fermi level the density of states, per eV and atom and averaged over about 0.1 eV, is highest (1.32) at the lower end of that range. Within 1.5 eV of the Fermi level it is lowest (0.61) at +0.80 eV."]}, "run_times": {"this_property": ["Our DFT code, r²SCAN single point with density of states (16 atoms, 256 k-points, 1,372-point k-mesh for the density of states, spin-polarised): 2.2 min on 16 vCPUs (AMD EPYC)."]}}